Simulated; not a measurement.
{"formula": "TbCdCr2O8", "space_group": "I-4m2", "property": "band gap", "method": {"name": "HSE06, without phonons or spin–orbit coupling", "program": "our DFT code", "known_error": "In our tests on 44 magnetic insulators of 3d metals, HSE06 missed the measured gap, mostly an edge of absorption, by 0.7 eV on average, and was usually too wide."}, "notes": ["The least direct gap is taken within one spin.", "Real 4f levels can lie within the gap, and absorb light below it.", "HSE06 can hold up moments and open a false gap in a compound that is really a metal, as many with one d electron or a mixed valence are.", "Coordinates of k are in the reciprocal axes of the conventional cell.", "The remaining notes are on the crystal's structure and ground state.", "Tb is calculated as trivalent, with its 4f electrons held in the core, so their moment and levels are left out. Its PAW file is pslibrary's, regenerated with an added f projector that was set by agreement with VASP.", "r²SCAN+U can choose the wrong magnetic order, or give one to a crystal that really has none."], "caution": "The crystal's structure or ground state is in some doubt; see the notes after the results.", "values": {"band_gap_eV": 1.44, "gap_type": "indirect", "valence_top_at": "zone-boundary point k = (0.5, 0.5, 0.5)", "conduction_bottom_at": "Γ", "least_direct_gap_eV": 1.7, "least_direct_gap_at": "Γ", "sizes_of_the_largest_moments_within_atomic_spheres_μB": {"Cr": 0.78}}, "structure": {"cell": {"a": 7.131, "c": 6.237}, "sites": [["Tb", "2a", 0, 0, 0], ["Cd", "2c", 0, 0.5, 0.25], ["Cr", "2b", 0, 0, 0.5], ["Cr", "2d", 0, 0.5, 0.75], ["O", "8i", 0.1799, 0, 0.6653], ["O", "8i", 0.3121, 0, 0.0853]], "relaxed_in": "r²SCAN+U (U = 1 eV on Cr)", "starting_structure": "a calculated one from the Alexandria database"}, "ground_state": {"method": "r²SCAN+U", "program": "our DFT code", "energy_above_hull_meV_per_atom": 27, "band_gap_eV": 0.0, "magnetic_order_without_4f_moments": "ferromagnetic", "kind_of_order_is_decided_in_this_method": false}, "notes_on_the_results": {"notes": ["Both edges belong to the majority spin.", "The structure was relaxed as a metal's, since r²SCAN+U leaves it no gap.", "The remaining notes are on the crystal's structure and ground state.", "The magnetic order is undecided, since the lowest states are too close to rank with confidence.", "The gap depends on the order: in r²SCAN+U and on the same k-points, another state, with opposed spins and no net moment, has a gap of 0.24 eV.", "The Cr ions lie on a symmetry axis and, by a rough count from the net moment, may have their d level partly filled, and no run started from a Jahn–Teller distortion that alternates from ion to ion. So r²SCAN+U could have missed a gap that needs such a distortion, or an order of the orbitals or charges.", "The crystal comes out as a metal with its U, which suits insulators: a U favours moments, and an order of charges or orbitals that would open a gap can be missed."]}, "run_times": {"this_property": ["Our DFT code, HSE06 single point with band energies, 2 runs (12 atoms, 5×5×5 k-mesh, spin-polarised): 2.0 min (bands at 4 k-points) and 3.2 min (bands at 3 k-points) on 16 vCPUs."]}}